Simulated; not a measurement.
{"formula": "Ba2Sn", "space_group": "Pnma", "property": "refractive index and optical absorption", "method": {"name": "r²SCAN by independent particles, moved to HSE06's gap, without excitons, local fields, phonons or spin–orbit coupling", "program": "dft", "known_error": "In our tests on 54 crystals with direct gaps over 1.2 eV, it missed the refractive index measured below the gap by 3% on average, while Abbe numbers were about a quarter too high, and absorption near the edge was often only half the measured."}, "caution": "The crystal's structure or ground state is in some doubt; see the notes after the results.", "values": {"refractive_index_at_long_wavelengths": 4.01, "electronic_permittivity": 16.1, "refractive_index_at_589_nm": 3.08, "refractive_index_at_589_nm_by_polarisation": {"along a": 3.2, "along b": 3.12, "along c": 2.94}, "birefringence_at_long_wavelengths": 0.047, "birefringence_at_589_nm": 0.259, "abbe_number": null, "onset_of_direct_absorption_at_1_per_μm_eV": 0.42, "onset_above_band_gap_eV": 0.05, "onset_of_direct_absorption_at_10_per_μm_eV": 1.2, "direct_absorption_at_589_nm_per_μm": 57, "efficiency_of_an_ideal_solar_cell_0.5_μm_thick_by_direct_absorption_percent": 7.6}, "structure": {"cell": {"a": 8.816, "b": 5.672, "c": 10.656}, "sites": [["Ba", "4c", 0.0202, 0.25, 0.178], ["Ba", "4c", 0.1533, 0.25, 0.5795], ["Sn", "4c", 0.2491, 0.25, 0.8975]], "relaxed_in": "r²SCAN", "starting_structure": "a calculated one from the Materials Project"}, "ground_state": {"method": "r²SCAN", "program": "dft", "energy_above_hull_meV_per_atom": 0, "magnetic_order": "none"}, "notes_on_the_results": {"notes": ["Every transition is moved up by 0.12 eV, which makes the least direct gap 0.36 eV, as in HSE06. That is also its band gap.", "The transition across r²SCAN's least direct gap, at Γ, is weak: its Kane energy 2|p|²/m is 0.76 eV, as a mean over polarisations (0.00 along a, 2.3 along b and 0.00 along c). The first transition at that point whose mean Kane energy is 1 eV or more lies 1.25 eV higher.", "Some polarisation reaches 1 per μm at 0.37 eV, and at 0.76 eV all of them do, a spread of 0.40 eV. By axis, it is first reached at 0.71 eV along a, 0.37 eV along b and 0.76 eV along c.", "Up to 7 eV, the mean ε₂, smoothed, has a peak of 21 at 1.7 eV.", "Light of 589 nm lies above the direct gap, so the index there is the real part of a complex one, which we haven't tested and which can change fast with the wavelength. The mean index doesn't rise from 656 nm to 486, where it is 3.76 and 2.77, so it has no Abbe number.", "Sunlight (AM1.5G) offers 67.4 mA/cm² above the band gap of 0.36 eV, of which a film 500 nm thick on a mirror, with no reflection at its front, absorbs 64.7. With only the radiative loss of a perfect absorber with that gap, a film's efficiency would be 7.6%.", "The onsets share the error of HSE06's gap. In our tests on 27 semiconductors to which it gave under 1 eV, HSE06 missed the measured gap by 0.2 eV on average.", "The remaining notes are on the crystal's structure and ground state.", "In r²SCAN, a gap as narrow as this crystal's is often half the real one, or less."]}, "run_times": {"this_property": ["HSE06 single point with band energies, 2 runs (12 atoms, 45 k-points): 28 s (bands at 3 k-points) and 34 s (bands at 7 k-points) on 32 vCPUs (AMD EPYC).", "r²SCAN single point with independent-particle optics, 2 runs (12 atoms, 72 k-points): 39 s (1 k-point for the optics, 58 empty bands) and 32 min (128 empty bands) on 4 vCPUs (AMD EPYC).", "Together these used 2.8 vCPU-hours."]}}